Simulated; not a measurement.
{"film": "amorphous In–Ga oxide (In:Ga = 1:2)", "defect": "an oxygen vacancy", "method": "Plane-wave PAW DFT in VASP 6.6.1, with the potentials In_d, Ga_d_GW, Zn, O and H, at 450 eV, in a periodic amorphous cell of about 72 metal atoms, made self-consistent at the one k-point (¼, ¼, ¼). Each run begins with a rough one in PBEsol, which in a charged cell gives a BRMIX warning, as it starts from neutral atoms. Every run is a single point at a structure that r²SCAN relaxed in our DFT code, in a cell that a learned potential had quenched. A defect's structure is a minimum from a search about one site. It needn't be the lowest there, nor its charge the stable one. The cell has one defect for about 100 O, and a uniform background cancels any charge. Its O are matched to the perfect film's by the least movement, which also names any vacant site, and a distance from the defect is from the nearest of that site and its H. r²SCAN and LAK are meta-GGAs, and HSE06 is a screened hybrid. A quadrupole coupling, as NMR sees it, is C_Q = eQV_zz/h, where V_zz is the largest principal value in size of the electric field gradient at the nucleus, with the atoms at rest and no spin. η is that tensor's asymmetry, from 0 to 1, and near 1 the sign of C_Q means little. Q is 2.85783 for ²H, −25.58 for ¹⁷O, 772 for ¹¹⁵In, 107 for ⁷¹Ga and 122 for ⁶⁷Zn, in mb (Pyykkö, Mol. Phys. 116, 1328, 2018), the last good to 8%. The cores are frozen, so their polarisation is left out. The atoms described are any H, any hydroxyl's O, the nearest metal to any H on metal and, where electrons are trapped, the nearby metal or pair of metals whose spheres gain most s electrons in r²SCAN. Beside an H, those must also match the metals that hold the electrons in our DFT code. If that leaves no O or no metal, the most changed one is added, which is that within 4 Å whose 1s level the defect moves most, up or down. In, Ga and Zn count as bonded to O within 2.65, 2.35 and 2.5 Å, and to H within 2.45, 2.2 and 2.25, and H to O within 1.3.", "film's_making": "The film is modelled by 8 cubic, periodic and stoichiometric cells of 180 atoms, with no surface and no hydrogen of their own. A learned potential cooled each from a melt, at 10 K/ps from 1,900 to 700 K, at no pressure. r²SCAN relaxed the cells to zero pressure, though a cube keeps a shear stress of about 1 GPa, and aged them: it put a vacancy (neutral, and +2) or a proton at each O, or a hydride beside each metal atom, relaxed, undid that and relaxed again, and kept any form that was over 0.04 eV lower with no O–O or metal–metal bond. A wider search can still find lower ones. A sputtered or ALD film isn't made so, and its structure may differ.", "known_errors": "Against PySCF's r²SCAN with all electrons in 11 small molecules, the gradients at In, Ga and Zn were on average 10 to 12% too small with the usual potentials, and 2 to 4% with semicore ones, which free the next s and p shells. With either they were about 4% too small at O, and 3% too large at H. In four cells of amorphous InGaZnO₄, semicore potentials raised In's by 10%, Ga's by 9% and Zn's by 4%. No value here is corrected for that. In five defects' cells with the usual potentials, a cutoff of 600 eV or four k-points moved an element's in r²SCAN by under 1% on average. No larger cell was tried, and no second code has repeated a film.", "lab_check": "Against seven measured couplings of Zn, Ga and O in crystalline oxides and hydroxides, r²SCAN's median miss was 20%, which misses our bar of 15%, LAK's 20% and HSE06's 18%. r²SCAN's were 20 to 26% too small at three Ga, 43% at the one Zn, and up to 17% too large at three O. With semicore potentials, which we tried afterwards, its median miss was 18%. We found none at In or H, or in a film.", "series": "Quadrupole couplings: oxygen vacancies in amorphous In–Ga oxide (In:Ga = 1:2)", "cell": {"name": "cell 6, site 160", "atoms_with_no_defect": "In24 Ga48 O108", "side_Å": 13.07, "film's_density_g/cm³": 5.82}, "charge": "0", "metals_about_the_vacant_site_in_the_perfect_film": "InGa3", "atoms_within_4_Å_of_the_defect_or_described_below,_by_their_numbers_in_this_cell,_xyz_in_Å": "the vacant site: 0.00 0.00 0.00; Ga 47: -0.72 0.38 1.40; Ga 64: -0.42 1.17 -1.11; Ga 52: 2.28 0.04 0.23; O 132: -1.20 -0.59 -2.19; O 120: 2.15 0.18 -1.57; In 23: -0.76 -2.33 -1.17; O 89: 1.94 1.20 1.59; O 110: 0.04 -2.72 0.75; O 127: 0.11 -0.51 2.86; O 121: 0.54 2.86 -0.48; O 163: -2.47 -0.11 1.71; O 141: -2.28 1.63 -1.11; O 74: -0.63 2.22 1.98; Ga 27: 1.04 2.79 1.30; O 112: 0.13 1.56 -2.93; O 156: 1.14 -2.42 -1.99; O 81: 2.80 -1.58 0.89; Ga 46: 2.08 -1.14 -3.00; In 2: -3.24 -0.02 -2.12", "nuclei": [{"nucleus": "¹⁷O of atom 120", "is": "the most changed O within 4 Å", "neighbours_(and_how_many_O_each_metal_has)": "Ga at 1.81 Å (4 O), Ga at 1.95 Å (5 O), In at 2.22 Å (6 O)", "from_the_defect_Å": 2.66, "in_the_perfect_film": "Ga at 1.83 Å (5 O), Ga at 1.93 Å (5 O), In at 2.16 Å (6 O)", "moved_from_there_Å": 0.07, "in_the_perfect_film_in_r²SCAN": {"C_Q_MHz": 3.65, "η": 0.97}, "C_Q_MHz": {"r²SCAN": -4.15, "LAK": -3.95, "HSE06": -4.26}, "η": {"r²SCAN": 0.88, "LAK": 0.87, "HSE06": 0.9}}, {"nucleus": "⁷¹Ga of atom 47", "is": "a metal with a share of the trapped electrons", "neighbours": "O at 1.84, 1.90 and 1.93 Å; nearest metal Ga at 2.64 Å", "from_the_defect_Å": 1.62, "in_the_perfect_film": "O at 1.80, 1.83, 1.86 and 1.90 Å; nearest metal Ga at 3.09 Å", "moved_from_there_Å": 0.29, "s_electrons_gained_in_r²SCAN": 0.07, "in_the_perfect_film_in_r²SCAN": {"C_Q_MHz": 9.4, "η": 0.07}, "C_Q_MHz": {"r²SCAN": -13.0, "LAK": -14.4, "HSE06": -13.7}, "η": {"r²SCAN": 0.65, "LAK": 0.59, "HSE06": 0.65}}, {"nucleus": "⁷¹Ga of atom 64", "is": "a metal with a share of the trapped electrons", "neighbours": "O at 1.92, 1.94, 2.04 and 2.21 Å; nearest metal Ga at 2.64 Å", "from_the_defect_Å": 1.66, "in_the_perfect_film": "O at 1.86, 1.87, 1.90 and 1.94 Å; nearest metal Ga at 3.00 Å", "moved_from_there_Å": 0.25, "s_electrons_gained_in_r²SCAN": 0.07, "in_the_perfect_film_in_r²SCAN": {"C_Q_MHz": 15.4, "η": 0.75}, "C_Q_MHz": {"r²SCAN": -16.8, "LAK": -18.3, "HSE06": -17.6}, "η": {"r²SCAN": 0.75, "LAK": 0.69, "HSE06": 0.75}}], "other_atoms_within_4_Å": {"columns": "the atom (and its neighbours), its distance from the defect in Å, C_Q in MHz in the perfect film in r²SCAN, the same here in r²SCAN, LAK and HSE06, and η here in r²SCAN", "rows": ["Ga 52 (4 O, was 5 O) 2.29 26.5 31.1 31.6 32.3 0.59", "O 132 (In2Ga2, was In2Ga) 2.57 -3.71 -2.91 -2.82 -3.03 0.66", "In 23 (5 O, was 6 O) 2.72 287 249 247 259 0.50", "O 89 (InGa2) 2.78 5.38 5.60 5.35 5.76 0.48", "O 110 (In2Ga) 2.82 5.21 5.10 4.80 5.28 0.11", "O 127 (InGa2) 2.91 5.50 5.75 5.39 5.98 0.53", "O 121 (Ga3) 2.95 5.93 5.59 5.24 5.77 0.11", "O 163 (InGa2) 3.00 -4.93 5.19 4.81 5.37 0.72", "O 141 (InGa2) 3.02 4.28 4.51 4.24 4.67 0.51", "O 74 (Ga3) 3.04 5.89 5.59 5.21 5.80 0.33", "Ga 27 (4 O, was 5 O) 3.25 16.0 -15.0 -15.2 -15.6 0.53", "O 112 (Ga3) 3.32 6.30 6.33 6.00 6.52 0.30", "O 156 (InGa2) 3.33 5.07 4.99 4.59 5.25 0.53", "O 81 (InGa2) 3.34 5.70 5.73 5.34 5.96 0.23", "Ga 46 (5 O) 3.83 -16.4 -19.7 -19.9 -20.3 0.49", "In 2 (6 O) 3.87 127 -105 -105 -111 0.95"]}, "run_times": ["r²SCAN ground state, with core levels and field gradients, in VASP, 2 runs (179 to 180 atoms): 677 to 742 s each on 16 vCPUs (AMD EPYC, Intel Xeon).", "LAK ground state, with core levels and field gradients, in VASP (179 atoms): 1,137 s on 16 vCPUs (AMD EPYC).", "HSE06 ground state, with core levels and field gradients, in VASP (179 atoms): 4,163 s on 16 vCPUs (AMD EPYC)."]}